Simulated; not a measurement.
{"film": "amorphous In–Ga–Zn oxide (In:Ga:Zn = 2:3:1)", "defect": "one added H", "method": "Plane-wave PAW DFT in VASP 6.6.1, with the potentials In_d, Ga_d_GW, Zn, O and H, at 450 eV, in a periodic amorphous cell of about 72 metal atoms, made self-consistent at the one k-point (¼, ¼, ¼). Each run begins with a rough one in PBEsol, which in a charged cell gives a BRMIX warning, as it starts from neutral atoms. Every run is a single point at a structure that r²SCAN relaxed in our DFT code, in a cell that a learned potential had quenched. A defect's structure is a minimum from a search about one site. It needn't be the lowest there, nor its charge the stable one. The cell has one defect for about 100 O, and a uniform background cancels any charge. Its O are matched to the perfect film's by the least movement, which also names any vacant site, and a distance from the defect is from the nearest of that site and its H. r²SCAN and LAK are meta-GGAs, and HSE06 is a screened hybrid. A quadrupole coupling, as NMR sees it, is C_Q = eQV_zz/h, where V_zz is the largest principal value in size of the electric field gradient at the nucleus, with the atoms at rest and no spin. η is that tensor's asymmetry, from 0 to 1, and near 1 the sign of C_Q means little. Q is 2.85783 for ²H, −25.58 for ¹⁷O, 772 for ¹¹⁵In, 107 for ⁷¹Ga and 122 for ⁶⁷Zn, in mb (Pyykkö, Mol. Phys. 116, 1328, 2018), the last good to 8%. The cores are frozen, so their polarisation is left out. The atoms described are any H, any hydroxyl's O, the nearest metal to any H on metal and, where electrons are trapped, the nearby metal or pair of metals whose spheres gain most s electrons in r²SCAN. Beside an H, those must also match the metals that hold the electrons in our DFT code. If that leaves no O or no metal, the most changed one is added, which is that within 4 Å whose 1s level the defect moves most, up or down. In, Ga and Zn count as bonded to O within 2.65, 2.35 and 2.5 Å, and to H within 2.45, 2.2 and 2.25, and H to O within 1.3.", "film's_making": "The film is modelled by 8 cubic, periodic and stoichiometric cells of 174 atoms, with no surface and no hydrogen of their own. A learned potential cooled each from a melt, at 10 K/ps from 1,900 to 700 K, at no pressure. r²SCAN relaxed the cells to zero pressure, though a cube keeps a shear stress of about 1 GPa, and aged them: it put a vacancy (neutral, and +2) or a proton at each O, or a hydride beside each metal atom, relaxed, undid that and relaxed again, and kept any form that was over 0.04 eV lower with no O–O or metal–metal bond. A wider search can still find lower ones. A sputtered or ALD film isn't made so, and its structure may differ.", "known_errors": "Against PySCF's r²SCAN with all electrons in 11 small molecules, the gradients at In, Ga and Zn were on average 10 to 12% too small with the usual potentials, and 2 to 4% with semicore ones, which free the next s and p shells. With either they were about 4% too small at O, and 3% too large at H. In four cells of amorphous InGaZnO₄, semicore potentials raised In's by 10%, Ga's by 9% and Zn's by 4%. No value here is corrected for that. In five defects' cells with the usual potentials, a cutoff of 600 eV or four k-points moved an element's in r²SCAN by under 1% on average. No larger cell was tried, and no second code has repeated a film.", "lab_check": "Against seven measured couplings of Zn, Ga and O in crystalline oxides and hydroxides, r²SCAN's median miss was 20%, which misses our bar of 15%, LAK's 20% and HSE06's 18%. r²SCAN's were 20 to 26% too small at three Ga, 43% at the one Zn, and up to 17% too large at three O. With semicore potentials, which we tried afterwards, its median miss was 18%. We found none at In or H, or in a film.", "series": "Quadrupole couplings: added H atoms in amorphous In–Ga–Zn oxide (In:Ga:Zn = 2:3:1)", "cell": {"name": "cell 1, site 167", "atoms_with_no_defect": "In24 Ga36 Zn12 O102", "side_Å": 13.03, "film's_density_g/cm³": 5.81}, "charge": "+1", "hydrogen_is": "a hydroxyl", "atoms_within_4_Å_of_the_defect_or_described_below,_by_their_numbers_in_this_cell,_xyz_in_Å": "H 174: 0.00 0.00 0.00; O 120: -0.16 0.33 0.91; O 122: -0.38 -1.07 -1.59; O 100: 2.42 0.23 0.76; Ga 55: -1.70 -0.58 1.85; Zn 62: -0.96 2.23 0.89; Ga 46: 1.28 -0.36 2.23; O 129: -1.27 -2.19 0.87; Ga 50: -1.57 -2.27 -0.95; O 85: -2.66 1.07 1.16; O 156: 0.88 3.03 0.33; Ga 54: 2.44 2.07 0.62; Ga 56: 0.38 -3.06 1.05; O 159: -0.37 -0.69 3.18; Ga 51: -0.47 -0.45 -3.28; O 167: 1.63 -2.21 2.08; O 101: -1.59 3.02 -0.81; O 115: -0.55 1.43 -3.25; O 150: 2.16 1.07 -2.72; O 164: -3.09 0.61 -1.84; Ga 44: -2.02 2.04 -2.33; O 114: 1.38 -3.71 -0.34", "nuclei": [{"nucleus": "²H of atom 174", "is": "a hydroxyl's H", "neighbours_(and_how_many_O_each_metal_has)": "nearest O at 0.985 and 1.95 Å; its O has Ga at 2.02 Å (5 O), Ga at 2.06 Å (5 O), Zn at 2.06 Å (5 O)", "C_Q_MHz": {"r²SCAN": 0.237, "LAK": 0.236, "HSE06": 0.238}, "η": {"r²SCAN": 0.02, "LAK": 0.02, "HSE06": 0.03}}, {"nucleus": "¹⁷O of atom 120", "is": "a hydroxyl's O", "neighbours_(and_how_many_O_each_metal_has)": "Ga at 2.02 Å (5 O), Ga at 2.06 Å (5 O), Zn at 2.06 Å (5 O); H at 0.985 Å", "from_the_defect_Å": 0.98, "in_the_perfect_film": "Ga at 1.84 Å (5 O), Ga at 1.86 Å (5 O), Zn at 1.94 Å (5 O)", "moved_from_there_Å": 0.96, "in_the_perfect_film_in_r²SCAN": {"C_Q_MHz": 4.69, "η": 0.53}, "C_Q_MHz": {"r²SCAN": -5.54, "LAK": -5.8, "HSE06": -5.55}, "η": {"r²SCAN": 0.29, "LAK": 0.26, "HSE06": 0.29}}, {"nucleus": "⁷¹Ga of atom 50", "is": "the most changed metal within 4 Å", "neighbours": "O at 1.80, 1.85, 1.89 and 1.89 Å; nearest metal Ga at 2.91 Å", "from_the_defect_Å": 2.92, "in_the_perfect_film": "O at 1.78, 1.80, 1.90 and 1.92 Å; nearest metal Ga at 2.94 Å", "moved_from_there_Å": 0.13, "in_the_perfect_film_in_r²SCAN": {"C_Q_MHz": 22.4, "η": 0.77}, "C_Q_MHz": {"r²SCAN": -13.8, "LAK": -13.8, "HSE06": -14.5}, "η": {"r²SCAN": 0.99, "LAK": 0.99, "HSE06": 0.96}}], "other_atoms_within_4_Å": {"columns": "the atom (and its neighbours), its distance from the defect in Å, C_Q in MHz in the perfect film in r²SCAN, the same here in r²SCAN, LAK and HSE06, and η here in r²SCAN", "rows": ["O 122 (Ga2) 1.95 -5.10 -4.89 -4.57 -5.09 0.94", "O 100 (InGa2) 2.55 5.00 6.12 5.71 6.33 0.35", "Ga 55 (5 O) 2.58 -21.2 -18.7 -18.7 -19.4 0.90", "Zn 62 (5 O) 2.59 -14.9 8.4 8.7 8.6 0.43", "Ga 46 (5 O) 2.59 -17.0 -14.2 -14.1 -14.5 0.76", "O 129 (Ga3) 2.68 5.14 5.66 5.33 5.83 0.47", "O 85 (InGa2Zn) 3.09 2.74 -2.63 -2.55 -2.69 0.84", "O 156 (In2GaZn) 3.17 -2.92 -3.08 -2.86 -3.24 0.11", "Ga 54 (4 O) 3.26 19.0 16.1 16.0 16.7 0.05", "Ga 56 (4 O, was 5 O) 3.26 16.2 17.0 17.0 17.6 0.47", "O 159 (InGa2, was InGa3) 3.27 -2.59 4.87 4.53 5.05 0.45", "Ga 51 (4 O) 3.35 -13.9 -12.3 -12.2 -12.8 0.36", "O 167 (Ga2Zn, was InGa2Zn) 3.45 3.57 5.12 4.80 5.33 0.31", "O 101 (In2GaZn) 3.51 -2.79 -2.68 -2.63 -2.70 0.76", "O 115 (Ga3) 3.59 5.43 5.40 5.02 5.62 0.18", "O 150 (InGaZn) 3.63 -5.31 -5.19 -4.95 -5.31 0.60", "O 164 (Ga3) 3.65 5.80 5.90 5.52 6.10 0.19", "Ga 44 (4 O) 3.70 -7.5 -8.8 -8.7 -9.2 0.62", "O 114 (Ga2Zn) 3.98 4.23 -4.32 -4.05 -4.53 0.89"]}, "run_times": ["r²SCAN ground state, with core levels and field gradients, in VASP, 2 runs (174 to 175 atoms): 530 to 810 s each on 16 vCPUs (AMD EPYC, Intel Xeon).", "LAK ground state, with core levels and field gradients, in VASP (175 atoms): 1,054 s on 16 vCPUs (AMD EPYC).", "HSE06 ground state, with core levels and field gradients, in VASP (175 atoms): 3,612 s on 16 vCPUs (AMD EPYC)."]}